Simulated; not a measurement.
{"formula": "CsBaAsSe4", "space_group": "P2_1/m", "property": "spin–orbit splittings at the band edges", "method": {"name": "r²SCAN with spin–orbit coupling", "program": "dft", "known_error": "In our tests on 11 semiconductors with no atom heavier than tellurium, r²SCAN's split-off energies were typically 5% under the measured ones (in Carrier and Wei, arXiv:cond-mat/0403409), while its gaps are usually too narrow, and its spin splittings have had only one test against measurement (Sakano et al., arXiv:1205.3005)."}, "notes": ["The bands, and so the gap, were made self-consistent with spin–orbit coupling, with no atom moved.", "The crystal has an inversion, which with time reversal keeps every level twofold, so no band's spins are split.", "Coordinates of k are in the reciprocal axes of the conventional cell.", "The remaining notes are on the crystal's structure and ground state.", "The gap in r²SCAN+rVV10 is typically 20 to 30% too narrow, by our tests."], "structure": {"cell": {"a": 6.868, "b": 7.229, "c": 10.091, "beta": 109.93}, "sites": [["Cs", "2e", 0.1868, 0.25, 0.4128], ["Ba", "2e", 0.2828, 0.25, 0.9646], ["As", "2e", 0.6728, 0.25, 0.791], ["Se", "2e", 0.841, 0.25, 0.0364], ["Se", "2e", 0.8972, 0.25, 0.6668], ["Se", "4f", 0.4627, 0.5093, 0.7439]], "relaxed_in": "r²SCAN+rVV10", "starting_structure": "a calculated one from the Alexandria database"}, "values": {"r²SCAN_gap_without_the_coupling_eV": 1.19, "r²SCAN_gap_with_the_coupling_eV": 1.19, "valence_top_at": "zone-boundary point k = (0.5, 0, 0)", "conduction_bottom_at": "zone-boundary point k = (0.5, 0, 0)", "valence_spin_splitting_meV": 0, "valence_spin_splitting_coefficient_α_eV_Å": 0, "conduction_spin_splitting_meV": 0, "conduction_spin_splitting_coefficient_α_eV_Å": 0}, "ground_state": {"method": "r²SCAN+rVV10", "program": "dft", "energy_above_hull_meV_per_atom": 0, "magnetic_order": "none"}, "notes_on_the_results": {"notes": ["Without the coupling, neither edge is a threefold level that lies clear of the other bands, so no split-off energy is given."]}, "run_times": {"this_property": ["r²SCAN single point (14 atoms, 24 k-points): 25 s on 4 vCPUs (Intel Xeon).", "r²SCAN single point (14 atoms, 90 k-points): 16 s on 16 vCPUs (Intel Xeon).", "r²SCAN single point with band energies (14 atoms, 24 k-points, bands at 76 k-points): 17 s on 16 vCPUs (Intel Xeon).", "r²SCAN single point with band energies (14 atoms, 24 k-points, bands at 21 k-points): 45 s on 4 vCPUs (Intel Xeon).", "r²SCAN+SOC single point with band energies (14 atoms, 24 k-points, with a search for the band edges over many further k-points): 31 s on 16 vCPUs (Intel Xeon).", "Together these used 22 vCPU-minutes."]}}